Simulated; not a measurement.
{"formula": "C4H6O4", "space_group": "P2_1/c", "property": "refractive index and optical absorption", "method": {"name": "r²SCAN+rVV10 by independent particles, moved to HSE06's gap, without excitons, local fields, phonons or spin–orbit coupling", "program": "dft", "known_error": "In our tests on three crystals of molecules or rare-gas atoms the refractive index was 6 to 9% too high, partly because their relaxed cells are denser than the measured ones."}, "notes": ["Local fields, which are strong in a molecule or a molecular ion, would lower the index most along its bonds, and can halve the birefringence, though they hardly changed a carbonate's.", "The onsets rest on HSE06's gap, which is too narrow in such crystals, and leave out excitons, which lower a real edge and so take back much of that error, or reverse it. In our two tests, that gap lay 0.3 and 0.4 eV above the measured edge of absorption.", "Coordinates of k are in the reciprocal axes of the conventional cell.", "The remaining notes are on the crystal's structure and ground state.", "In a crystal of molecules, the gap in r²SCAN+rVV10 was typically 35 to 45% narrower than by G₀W₀ in our tests."], "caution": "The crystal's structure or ground state is in some doubt; see the notes after the results.", "values": {"refractive_index_at_long_wavelengths": 1.6, "electronic_permittivity": 2.56, "refractive_index_at_589_nm": 1.61, "refractive_index_at_589_nm_by_polarisation": {"at 46° from a": 1.54, "at 41° from c": 1.64, "along b": 1.66}, "birefringence_at_long_wavelengths": 0.115, "birefringence_at_589_nm": 0.121, "abbe_number": 67, "onset_of_direct_absorption_at_1_per_μm_eV": 7.14, "onset_above_band_gap_eV": 0.1, "onset_of_direct_absorption_at_10_per_μm_eV": 8.16, "direct_absorption_at_589_nm_per_μm": 0, "efficiency_of_an_ideal_solar_cell_0.5_μm_thick_by_direct_absorption_percent": 0.0}, "structure": {"cell": {"a": 5.348, "b": 8.669, "c": 4.879, "beta": 95.16}, "sites": [["C", "4e", 0.0847, 0.0674, 0.4751], ["C", "4e", 0.2634, 0.0338, 0.264], ["H", "4e", 0.0248, 0.6691, 0.0959], ["H", "4e", 0.1941, 0.1042, 0.6635], ["H", "4e", 0.4503, 0.618, 0.3973], ["O", "4e", 0.2492, 0.5809, 0.6151], ["O", "4e", 0.4367, 0.1407, 0.2526]], "relaxed_in": "r²SCAN+rVV10", "starting_structure": "a measured one from the Crystallography Open Database"}, "ground_state": {"method": "r²SCAN+rVV10", "program": "dft", "energy_above_hull_meV_per_atom": 96, "magnetic_order": "none"}, "notes_on_the_results": {"notes": ["Every transition is moved up by 1.34 eV, which makes the least direct gap 7.04 eV, as in HSE06. That is also its band gap, to within 0.02 eV.", "The transition across r²SCAN+rVV10's least direct gap, at the zone-boundary point k = (0.5, 0, 0), is forbidden or nearly so: its Kane energy 2|p|²/m is under 0.01 eV. The first transition at that point whose mean Kane energy is 1 eV or more lies 1.15 eV higher.", "Some polarisation reaches 1 per μm at 7.11 eV, and at 7.22 eV all of them do, a spread of 0.10 eV. The first polarisation lies along b and the last at 30° from c, 90° apart.", "Up to 14 eV, the mean ε₂, smoothed by 0.1 eV, has peaks of 5.0 at 8.7 eV and 1.9 at 10.4 eV.", "The remaining notes are on the crystal's structure and ground state.", "Its volume ends 7% smaller than in the measured structure from which it began. The calculation leaves out thermal and zero-point expansion.", "Learned potentials relaxed some other structures of this formula and put them higher, and DFT didn't calculate them, so one may still be lower."]}, "run_times": {"this_property": ["HSE06 single point with band energies (28 atoms, 24 k-points, bands at 8 k-points): 13 s on 16 vCPUs (AMD EPYC).", "r²SCAN+rVV10 single point with independent-particle optics (28 atoms, 72 k-points, 110 bands, k·p interpolation between the k-points): 16 s on 16 vCPUs (AMD EPYC).", "r²SCAN+rVV10 single point with independent-particle optics (28 atoms, 72 k-points, 1 k-point for the optics, 46 empty bands): 12 s on 16 vCPUs (AMD EPYC).", "Together these used 11 vCPU-minutes."]}}